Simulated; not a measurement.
{"formula": "C3H3NO2S2", "space_group": "P2_1/c", "property": "band gap", "method": {"name": "HSE06, without phonons or spin–orbit coupling, but for the values that name the coupling", "program": "dft", "known_error": ""}, "notes": ["HSE06's band edges were sought on its k-mesh, at points where the ground state's bands lie at or near their edges, and where its own levels pointed to a narrower gap. So a place that symmetry doesn't fix is usually taken from those bands, and is only rough.", "Coordinates of k are in the reciprocal axes of the conventional cell."], "values": {"band_gap_eV": 3.07, "gap_type": "indirect", "valence_top_at": "near k = (0, 0, 0.43)", "conduction_bottom_at": "zone-boundary point k = (0.5, 0, 0)", "least_direct_gap_eV": 3.18, "least_direct_gap_at": "near k = (0, 0, 0.43)", "band_gap_with_spin_orbit_eV": 3.07}, "structure": {"cell": {"a": 3.782, "b": 17.906, "c": 7.887, "beta": 104.71}, "sites": [["C", "4e", -0.0062, 0.1099, 0.3519], ["C", "4e", 0.069, 0.5749, 0.3068], ["C", "4e", 0.118, 0.1703, 0.624], ["H", "4e", 0.0435, 0.6647, 0.7805], ["H", "4e", 0.0398, 0.021, 0.1704], ["H", "4e", 0.3505, 0.2072, 0.6725], ["O", "4e", 0.3292, 0.5798, 0.599], ["O", "4e", 0.4192, 0.6729, 0.4354], ["N", "4e", 0.2802, 0.6106, 0.4526], ["S", "4e", 0.1494, 0.6959, 0.0959], ["S", "4e", 0.2455, 0.0798, 0.5544]], "relaxed_in": "r²SCAN+rVV10", "starting_structure": "a measured one from the Crystallography Open Database"}, "ground_state": {"method": "r²SCAN+rVV10", "program": "dft", "energy_above_hull_meV_per_atom": 550, "band_gap_eV": 2.36, "magnetic_order": "none"}, "notes_on_the_results": {"notes": ["Spin–orbit coupling doesn't change the gap in r²SCAN on this structure, and so is taken not to change HSE06's.", "The remaining notes are on the crystal's structure and ground state.", "Its volume ends 7% smaller than in the measured structure from which it began. The calculation leaves out thermal and zero-point expansion."]}, "run_times": {"this_property": ["HSE06 single point with band energies (44 atoms, 20 k-points, bands at 7 k-points): 25 s on 32 vCPUs (AMD EPYC).", "r²SCAN single point (44 atoms, 20 k-points): 22 s on 4 vCPUs (Intel Xeon).", "r²SCAN single point (44 atoms, 88 k-points): 13 s on 16 vCPUs (AMD EPYC).", "r²SCAN single point with band energies, 3 runs (44 atoms, 20 k-points): from 8 s (bands at 20 k-points) to 13 s (bands at 40 k-points) on 16 vCPUs (AMD EPYC), summing to 32 s.", "r²SCAN+SOC single point with band energies (44 atoms, 20 k-points, with a search for the band edges over many further k-points): 22 s on 16 vCPUs (AMD EPYC).", "Together these used 33 vCPU-minutes.", "Of these, the runs added for a study of the band edges with spin–orbit coupling (methods run: r²SCAN, r²SCAN+SOC) used 19 vCPU-minutes.", "A calculation may also rest on runs that weren't added for it."]}}